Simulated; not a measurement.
{"formula": "Sr6Zn5Al", "space_group": "Cmmm", "property": "optical response and colour of a metal", "method": {"name": "r²SCAN", "program": "dft", "known_error": "In our tests on 21 metals, its reflectance near 633 nm missed the measured one by 4 percentage points in the median, but by 19 to 28 in copper, TiN and AuAl₂, and in an earlier test by 38 in VN."}, "notes": ["The spectrum is that of independent particles, without local fields or spin–orbit coupling. The free electrons' damping isn't calculated, but taken as 0.1 eV. The transitions between bands are smeared by 0.1 eV, and their lifetimes, which would smooth peaks and dips, are left out.", "A reflectance is a flat surface's at normal incidence, and the colour is that of its mirror reflection in daylight. They and ε are means over polarisations. The film is free-standing and has that mean ε, and the sunlight is AM1.5G. The sphere is far smaller than the wavelength, and a value for a range is a mean over photon energy.", "The lowest plasmon is taken as the first energy at which ε₁ rises through zero with an ε₂ under 2, or under 5 if that zero is sharp. The strongest peak of energy loss can lie far higher. Over 8 eV ε₁ often grazes zero, so the plasmon can be many eV wide, and another zero could have counted. Its energy hasn't been tested against measurement."], "structure": {"cell": {"a": 5.495, "b": 16.553, "c": 7.826}, "sites": [["Sr", "4k", 0, 0, 0.2462], ["Sr", "8n", 0, 0.3322, 0.2497], ["Zn", "2b", 0.5, 0, 0], ["Zn", "4i", 0, 0.1674, 0], ["Zn", "4j", 0, 0.1605, 0.5], ["Al", "2c", 0.5, 0, 0.5]], "relaxed_in": "r²SCAN", "starting_structure": "a calculated one from the Alexandria database"}, "values": {"unscreened_plasma_energy_of_free_electrons_eV": 3.71, "least_unscreened_plasma_energy_over_polarisations_eV": 3.61, "polarisation_of_plasmon_and_onset": "none, as they are those of the mean ε", "lowest_plasmon_eV": 9.49, "interband_onset_eV": null, "reflectance_percent": {"450 nm": 63, "550 nm": 62, "633 nm": 61, "650 nm": 60}, "permittivity_at_633_nm": {"ε1": -7.3, "ε2": 13}, "interband_ε2": {"0.5 eV": 68, "0.75 eV": 45, "1 eV": 20, "1.25 eV": 12, "1.5 eV": 11, "2 eV": 12, "3 eV": 4.0, "5 eV": 4.6}, "plasmonic_quality_−ε1/ε2_at_633_nm": 0.58, "colour_CIELAB": {"L*": 83, "a*": -1, "b*": -1, "C*": 1}, "sunlight_absorbed_by_an_opaque_piece_percent": 33, "daylight_through_a_10_nm_film_percent": 36, "width_of_hyperbolic_range_eV": 0.0, "absorption_of_a_small_sphere_in_water_um2_per_um3": {"400 to 700 nm": 35, "700 to 1350 nm": 7.5}, "mean_interband_ε2_from_800_to_2500_nm": 28}, "ground_state": {"method": "r²SCAN", "program": "dft", "energy_above_hull_meV_per_atom": 54, "magnetic_order": "none"}, "notes_on_the_results": {"notes": ["The free electrons' plasma energy is 3.71 eV (3.6 along a, 3.7 along b and 3.8 along c). With the transitions between bands, the lowest plasmon lies at 9.49 eV, where the mean ε₁ rises through zero and ε₂, with the free electrons' part, is 0.49.", "Up to 8 eV, the mean ε₂ of the transitions between bands has local peaks of 13 at 1.8 eV, 4.7 at 4.3 eV and 1.8 at 7.4 eV. It is already over 1 at 0.3 eV, the lowest energy that is looked at, so no onset is given. A clear window, in which it stays under 1 just above the plasmon, is looked for only where the plasmon lies under 5 eV.", "Between 0.5 and 5 eV, a small sphere of it in water absorbs with its most prominent peak at 3.35 eV, where its cross-section for each volume is 94 μm² per μm³ and ε is −2.7 + 3.4i for the polarisation that absorbs most. The sphere's plasmon needs ε₁ near −3.5 and a small ε₂."]}, "run_times": {"this_property": ["r²SCAN single point with independent-particle optics (12 atoms, 162 k-points, 190 bands, k·p interpolation between the k-points): 3.0 min on 4 vCPUs (AMD EPYC)."]}}